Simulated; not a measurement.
{"formula": "Sr4MgFe2O6S2", "space_group": "P-4m2", "property": "altermagnetism and spin splitting", "method": {"name": "r²SCAN", "program": "dft", "known_error": "Its classing of a given order agreed with a second analysis for all 137 antiferromagnets in our tests, so it is as sure as the calculated order and structure."}, "notes": ["In the calculated order, spins are opposed in all of the Fe–Fe pairs at 3.88 Å and in none at 5.48 Å. The real crystal's pattern can be another.", "The remaining notes are on the crystal's structure and ground state.", "r²SCAN can choose the wrong magnetic order, or give one to a crystal that really has none."], "caution": "The crystal's structure or ground state is in some doubt; see the notes after the results.", "values": {"is_altermagnet": false, "largest_spin_moment_within_a_sphere_μB": 3.61, "best_other_order_less_best_altermagnet_meV_per_magnetic_atom": -257}, "structure": {"cell": {"a": 3.877, "c": 16.111}, "sites": [["Sr", "2g", 0, 0.5, 0.192], ["Sr", "2g", 0, 0.5, 0.4141], ["Mg", "1a", 0, 0, 0], ["Fe", "2g", 0, 0.5, 0.6849], ["O", "2e", 0, 0, 0.2932], ["O", "2f", 0.5, 0.5, 0.2942], ["O", "2g", 0, 0.5, 0.567], ["S", "2g", 0, 0.5, 0.9037]], "relaxed_in": "r²SCAN", "starting_structure": "a calculated one from the Materials Project"}, "ground_state": {"method": "r²SCAN", "program": "dft", "energy_above_hull_meV_per_atom": 84, "magnetic_order": "antiferromagnetic"}, "notes_on_the_results": {"notes": ["It isn't an altermagnet, since a translation takes one spin's atoms to the other's, which makes the two spins' bands the same at every k-point. Of the orders that were searched, the best altermagnet lies 257 meV per Fe higher. That compares the best order of each sort on the structure and k-points of the search's rougher runs, and so leaves out what each gains by relaxing.", "The remaining notes are on the crystal's structure and ground state.", "Learned potentials relaxed some other structures of this formula and put them higher, and DFT didn't calculate them, so one may still be lower.", "Without a U, the gap in r²SCAN of a compound with moments on an open d shell can be several times too narrow."]}}